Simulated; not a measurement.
{"material": "amorphous Ti₀.₈B₀.₂O₁.₆₃N₀.₁₈ on monolayer WS₂", "family": "amorphous insulators on monolayer channels", "design": {"channel": "WS2", "host": "Ti", "guest": "B", "share": 0.2, "nitrogen": 0.1}, "what": "one periodic stack of amorphous Ti₀.₈B₀.₂O₁.₆₃N₀.₁₈ and monolayer WS₂, with two interfaces", "formula": "Ti36W12B9H8N9O76S24", "method": "A stack is periodic, with one perfect trigonal prismatic sheet of 12 formula units between the two faces of a film of the insulator. The film was melted and quenched alone by the learned potential PET-MAD, with every mass set to 25 u, and four hydrogens on each face, which extra anions balance (two H₂O in an oxide). Restraints kept it within 21 Å, the anions apart, and each hydrogen on an anion near its face. That potential, with D3's dispersion, laid the sheet on the film and set the stack's height. Then r²SCAN+rVV10 relaxed its atoms for up to about eight steps at Γ, and r²SCAN at one other k-point lined up the sheet and the film's middle by the potentials at their atoms. The insulator's edges are medians over 6 cells of the glass alone, which PET-MAD quenched and r²SCAN relaxed. They are from PBE0 with 1/ε∞ of exact exchange, in one snapshot of PET-MAD's zero-point and 300 K vibrations. The sheet is cut from the 2H crystal, as r²SCAN+rVV10 relaxes that. Its edges are the free sheet's in HSE06, each moved as spin–orbit coupling moves r²SCAN's. The code is our DFT code, but for the crystal, the spin–orbit shifts and the glass's ε∞, which are VASP's.", "check_against_measurements": {"summary": "This method failed its check, against 20 barriers for holes by photoemission on MoS₂ and WS₂ of one or more layers. A change of insulator was 1.31 eV off (root mean square), where 0.5 was allowed and predicting no change gives 1.28. The values were 1.0 eV off, and the worst, one each of TiO₂ and ZnO, 2.5 eV. Three changes of channel on silica were 0.95 eV off, against 0.57. Six conduction edges by internal photoemission were from 0.4 eV too low to 1.4 eV too high. These figures are from before hydrogen was tethered to the anions in the melt. The channel's gap, which the barrier for electrons subtracts, is unchecked, as are the density, the permittivity and the bonds.", "properties": {}}, "caveats": ["The barriers rest on the dipoles of the film's faces, which the potential and the assumed amount of hydrogen set, and the standard errors leave that out. The potential feels no long-range field, and nothing keeps a film unpolarised. So a stack's barriers are for the film's middle, between faces whose own can differ by 2 eV. An insulator that is grown on a sheet may meet it quite differently, and its screening of the sheet's gap isn't included.", "A stack has a gap if r²SCAN gives it over 0.3 eV at its one k-point. The others are averaged in, and the mean is unsound if they are the majority.", "By our own rule, a cell is partly crystallised if its cations' strongest Bragg peak is over half a perfect crystal's. Glassy ones have 0.15 to 0.4 of it, and some lie between.", "The hybrid's gaps of these glasses can miss those of real films by about 2 eV either way. Silica's is 9.9 eV against a measured 8.9 (Afanas'ev and Stesmans, 2000).", "The quick quench leaves defects in some films, such as molecules of water, or silicon with under four anions."], "this_stack": {"electron_barrier_ev": -0.265, "hole_barrier_ev": 2.398, "r2scan_gap_at_one_k_point_ev": 1.466}, "mean_of_all_stacks": {"electron_barrier_ev": 0.033, "hole_barrier_ev": 2.101, "percent_with_a_gap": 100.0}, "partly_crystallised": false, "strongest_bragg_peak_of_the_cations": 0.222, "closest_pair_across_without_hydrogen": {"atoms": "S–O", "angstrom": 2.95}, "hydrogens_on_no_anion": 0, "oxygens_with_two_or_more_hydrogens": 1, "quench_ps": 15.0, "structure_from_learned_potential": {"lattice_angstrom": [[10.97, 0.0, 0.0], [-5.485, 9.5, 0.0], [0.0, 0.0, 25.332]], "sites_fractional": [["W", 0.1778, 0.6776, 0.054], ["S", 0.8439, 0.3441, 0.9928], ["S", 0.843, 0.3439, 0.116], ["W", 0.344, 0.0106, 0.0533], ["S", 0.0098, 0.6763, 0.993], ["S", 0.0106, 0.6785, 0.1154], ["W", 0.1771, 0.1779, 0.0536], ["S", 0.8439, 0.8445, 0.9923], ["S", 0.8447, 0.845, 0.1145], ["W", 0.3436, 0.5106, 0.0543], ["S", 0.0098, 0.1783, 0.9925], ["S", 0.0103, 0.1764, 0.1161], ["W", 0.5101, 0.8441, 0.0542], ["S", 0.1767, 0.5099, 0.9926], ["S", 0.1772, 0.5114, 0.1161], ["W", 0.5099, 0.3438, 0.0537], ["S", 0.1768, 0.0108, 0.9916], ["S", 0.1784, 0.0118, 0.1144], ["W", 0.6771, 0.677, 0.054], ["S", 0.3436, 0.3446, 0.992], ["S", 0.3436, 0.344, 0.1158], ["W", 0.8441, 0.0117, 0.054], ["S", 0.5108, 0.6774, 0.9926], ["S", 0.5114, 0.6779, 0.1159], ["W", 0.6769, 0.1769, 0.0541], ["S", 0.3438, 0.8436, 0.992], ["S", 0.3434, 0.8449, 0.1157], ["W", 0.8431, 0.51, 0.0544], ["S", 0.511, 0.1777, 0.992], ["S", 0.5098, 0.1774, 0.1154], ["W", 0.0113, 0.8449, 0.0537], ["S", 0.6778, 0.5111, 0.9923], ["S", 0.6762, 0.5103, 0.1153], ["W", 0.0104, 0.3437, 0.0546], ["S", 0.6771, 0.0106, 0.9923], ["S", 0.6774, 0.0107, 0.1158], ["O", 0.2782, 0.1773, 0.787], ["B", 0.6226, 0.0243, 0.2805], ["Ti", 0.1426, 0.6122, 0.7315], ["Ti", 0.0967, 0.788, 0.469], ["O", 0.7454, 0.1581, 0.2784], ["Ti", 0.6388, 0.7823, 0.3486], ["N", 0.1692, 0.4507, 0.7228], ["O", 0.7456, 0.3758, 0.4846], ["O", 0.8828, 0.4626, 0.2408], ["O", 0.9221, 0.7567, 0.4784], ["Ti", 0.2231, 0.2729, 0.2906], ["O", 0.9635, 0.755, 0.875], ["O", 0.7019, 0.7102, 0.2932], ["O", 0.0668, 0.5795, 0.4484], ["N", 0.5488, 0.9705, 0.685], ["O", 0.7041, 0.4496, 0.3278], ["O", 0.1846, 0.4394, 0.5472], ["O", 0.7097, 0.0765, 0.5779], ["Ti", 0.4859, 0.3088, 0.7588], ["N", 0.145, 0.8271, 0.3956], ["O", 0.9187, 0.4056, 0.3427], ["O", 0.0475, 0.0031, 0.6624], ["Ti", 0.7725, 0.3504, 0.295], ["O", 0.9655, 0.7513, 0.3107], ["Ti", 0.8912, 0.8395, 0.2433], ["O", 0.3191, 0.899, 0.6119], ["Ti", 0.8295, 0.0598, 0.5352], ["N", 0.227, 0.6285, 0.3421], ["O", 0.0551, 0.2267, 0.2612], ["Ti", 0.884, 0.0818, 0.282], ["O", 0.8507, 0.9555, 0.5973], ["Ti", 0.3955, 0.8596, 0.5443], ["B", 0.3353, 0.1204, 0.8227], ["O", 0.6649, 0.6657, 0.5829], ["O", 0.8333, 0.9668, 0.2242], ["O", 0.2987, 0.459, 0.3072], ["B", 0.0829, 0.1845, 0.8591], ["O", 0.3162, 0.2032, 0.2533], ["N", 0.0272, 0.0592, 0.8807], ["O", 0.5629, 0.023, 0.7965], ["O", 0.0701, 0.4987, 0.8027], ["Ti", 0.5805, 0.652, 0.7121], ["N", 0.7408, 0.7097, 0.3937], ["O", 0.5766, 0.7634, 0.765], ["O", 0.4582, 0.659, 0.3549], ["O", 0.1395, 0.6366, 0.6569], ["Ti", 0.3056, 0.4284, 0.6888], ["O", 0.0107, 0.9662, 0.4067], ["O", 0.6556, 0.1633, 0.4025], ["B", 0.8055, 0.4378, 0.532], ["O", 0.7504, 0.1391, 0.4857], ["N", 0.1776, 0.7249, 0.5369], ["B", 0.3265, 0.58, 0.3332], ["O", 0.1817, 0.1616, 0.3498], ["B", 0.5341, 0.1288, 0.7839], ["O", 0.4783, 0.03, 0.5149], ["O", 0.2533, 0.974, 0.7098], ["Ti", 0.614, 0.1914, 0.4764], ["O", 0.9138, 0.1459, 0.3625], ["O", 0.8583, 0.2951, 0.7504], ["O", 0.7381, 0.6297, 0.684], ["O", 0.0633, 0.1846, 0.7234], ["O", 0.9431, 0.9611, 0.3078], ["Ti", 0.0859, 0.1805, 0.4122], ["N", 0.4863, 0.1972, 0.8197], ["Ti", 0.7851, 0.6373, 0.335], ["O", 0.0711, 0.9291, 0.2182], ["O", 0.5082, 0.179, 0.3368], ["Ti", 0.0852, 0.9302, 0.3445], ["Ti", 0.8415, 0.8503, 0.4431], ["Ti", 0.5588, 0.7208, 0.5294], ["O", 0.454, 0.4699, 0.7415], ["O", 0.0248, 0.9297, 0.7756], ["O", 0.7706, 0.3747, 0.6673], ["Ti", 0.4962, 0.8686, 0.7519], ["Ti", 0.3302, 0.1428, 0.4806], ["Ti", 0.4277, 0.1236, 0.2751], ["O", 0.1672, 0.3172, 0.6298], ["O", 0.8264, 0.6731, 0.2083], ["O", 0.7337, 0.4737, 0.5655], ["B", 0.1235, 0.3274, 0.5793], ["O", 0.5032, 0.5406, 0.5088], ["Ti", 0.9958, 0.1302, 0.6481], ["Ti", 0.8034, 0.5192, 0.7143], ["O", 0.4499, 0.1787, 0.6273], ["Ti", 0.1318, 0.7508, 0.6097], ["O", 0.7045, 0.8265, 0.6727], ["O", 0.5985, 0.2752, 0.2423], ["Ti", 0.5576, 0.4513, 0.5554], ["O", 0.4218, 0.7462, 0.4969], ["O", 0.4493, 0.1491, 0.4279], ["O", 0.6542, 0.93, 0.3036], ["O", 0.2539, 0.0029, 0.8511], ["O", 0.0018, 0.2021, 0.5687], ["O", 0.5181, 0.8151, 0.5864], ["Ti", 0.0314, 0.3147, 0.77], ["Ti", 0.2782, 0.8295, 0.3513], ["Ti", 0.7852, 0.0946, 0.4143], ["O", 0.9362, 0.458, 0.545], ["O", 0.4303, 0.6098, 0.6702], ["Ti", 0.8116, 0.7724, 0.6245], ["Ti", 0.0608, 0.9274, 0.8471], ["B", 0.4111, 0.2715, 0.6432], ["O", 0.9296, 0.0888, 0.4622], ["O", 0.2519, 0.9575, 0.3075], ["O", 0.2283, 0.2187, 0.4585], ["Ti", 0.1405, 0.0552, 0.7288], ["O", 0.8284, 0.1242, 0.6679], ["O", 0.4479, 0.394, 0.6169], ["B", 0.5086, 0.1045, 0.3839], ["Ti", 0.7321, 0.2143, 0.6988], ["O", 0.3075, 0.7609, 0.7548], ["Ti", 0.6649, 0.9488, 0.6344], ["O", 0.6944, 0.9094, 0.4079], ["O", 0.9677, 0.7539, 0.6124], ["O", 0.4786, 0.2738, 0.5208], ["O", 0.3359, 0.2517, 0.6898], ["O", 0.1238, 0.3011, 0.835], ["O", 0.6733, 0.45, 0.7657], ["O", 0.8539, 0.1059, 0.8065], ["O", 0.1992, 0.965, 0.498], ["O", 0.4951, 0.9951, 0.2619], ["Ti", 0.4055, 0.0275, 0.6707], ["N", 0.5453, 0.1795, 0.7286], ["Ti", 0.0745, 0.494, 0.3835], ["O", 0.7322, 0.8622, 0.5047], ["O", 0.9795, 0.6227, 0.737], ["Ti", 0.1075, 0.5388, 0.5153], ["O", 0.4445, 0.9552, 0.3786], ["O", 0.1162, 0.3662, 0.4096], ["H", 0.8437, 0.5962, 0.2164], ["H", 0.6153, 0.2696, 0.2052], ["H", 0.1371, 0.0283, 0.2227], ["H", 0.9823, 0.5127, 0.2482], ["H", 0.7583, 0.0891, 0.8087], ["H", 0.8638, 0.0458, 0.8321], ["H", 0.1438, 0.527, 0.8287], ["H", 0.9606, 0.7123, 0.9087]]}, "structure_after_r2scan": {"lattice_angstrom": [[10.97, 0.0, 0.0], [-5.485, 9.5, 0.0], [0.0, 0.0, 25.332]], "sites_fractional": [["W", 0.185, 0.6855, 0.0493], ["S", 0.8516, 0.3523, 0.9873], ["S", 0.8502, 0.3514, 0.1114], ["W", 0.3512, 0.0184, 0.0484], ["S", 0.0178, 0.6846, 0.9877], ["S", 0.018, 0.6859, 0.1111], ["W", 0.1844, 0.1857, 0.0485], ["S", 0.8506, 0.8518, 0.987], ["S", 0.8515, 0.8528, 0.1105], ["W", 0.3512, 0.5188, 0.0491], ["S", 0.0174, 0.1871, 0.9873], ["S", 0.0181, 0.1849, 0.1112], ["W", 0.518, 0.8521, 0.049], ["S", 0.1842, 0.5185, 0.9874], ["S", 0.185, 0.5191, 0.1114], ["W", 0.5174, 0.3518, 0.0484], ["S", 0.1843, 0.0185, 0.9866], ["S", 0.1857, 0.0199, 0.11], ["W", 0.6845, 0.6852, 0.0492], ["S", 0.3509, 0.3526, 0.9866], ["S", 0.351, 0.3515, 0.1107], ["W", 0.8513, 0.0191, 0.0489], ["S", 0.518, 0.6853, 0.9872], ["S", 0.518, 0.6856, 0.1112], ["W", 0.6846, 0.1852, 0.0489], ["S", 0.3511, 0.8514, 0.9869], ["S", 0.3515, 0.8527, 0.111], ["W", 0.8504, 0.5182, 0.0494], ["S", 0.5181, 0.1852, 0.9866], ["S", 0.5175, 0.1853, 0.1105], ["W", 0.0178, 0.8524, 0.0489], ["S", 0.6849, 0.519, 0.9869], ["S", 0.6826, 0.517, 0.1108], ["W", 0.0178, 0.3524, 0.0497], ["S", 0.6845, 0.0186, 0.9869], ["S", 0.6846, 0.0189, 0.111], ["O", 0.2741, 0.176, 0.7882], ["B", 0.6234, 0.026, 0.2828], ["Ti", 0.1406, 0.6116, 0.7345], ["Ti", 0.0966, 0.7869, 0.4708], ["O", 0.7458, 0.1596, 0.2802], ["Ti", 0.638, 0.7834, 0.3495], ["N", 0.1648, 0.4503, 0.7255], ["O", 0.7447, 0.373, 0.4868], ["O", 0.8844, 0.4652, 0.2414], ["O", 0.9234, 0.7577, 0.4805], ["Ti", 0.2246, 0.2739, 0.2924], ["O", 0.9414, 0.736, 0.8676], ["O", 0.6978, 0.7115, 0.2936], ["O", 0.069, 0.5816, 0.4515], ["N", 0.5478, 0.9691, 0.688], ["O", 0.7013, 0.4474, 0.3272], ["O", 0.1859, 0.4404, 0.5491], ["O", 0.7105, 0.0745, 0.5792], ["Ti", 0.4824, 0.3075, 0.7611], ["N", 0.1409, 0.8211, 0.3966], ["O", 0.9159, 0.4049, 0.3452], ["O", 0.0582, 0.0124, 0.6616], ["Ti", 0.7752, 0.3522, 0.2951], ["O", 0.9627, 0.7488, 0.3098], ["Ti", 0.8947, 0.8424, 0.2426], ["O", 0.3201, 0.9014, 0.6143], ["Ti", 0.8298, 0.0574, 0.5365], ["N", 0.2236, 0.6235, 0.3431], ["O", 0.0563, 0.2307, 0.2642], ["Ti", 0.8852, 0.0831, 0.2828], ["O", 0.8505, 0.9548, 0.6003], ["Ti", 0.3942, 0.8579, 0.5477], ["B", 0.3276, 0.1152, 0.8239], ["O", 0.659, 0.6633, 0.5847], ["O", 0.8352, 0.9703, 0.2252], ["O", 0.3049, 0.4601, 0.3096], ["B", 0.0631, 0.1678, 0.8591], ["O", 0.3128, 0.1984, 0.2553], ["N", 0.0073, 0.0384, 0.8765], ["O", 0.5581, 0.0196, 0.7995], ["O", 0.0674, 0.4952, 0.8054], ["Ti", 0.577, 0.6485, 0.7155], ["N", 0.7462, 0.7114, 0.3936], ["O", 0.5744, 0.7614, 0.7679], ["O", 0.4573, 0.6634, 0.3575], ["O", 0.1383, 0.6389, 0.6597], ["Ti", 0.3009, 0.4261, 0.6925], ["O", 0.0112, 0.9667, 0.4075], ["O", 0.652, 0.1597, 0.4047], ["B", 0.805, 0.4365, 0.5339], ["O", 0.7521, 0.1386, 0.4871], ["N", 0.175, 0.7242, 0.5411], ["B", 0.3266, 0.5788, 0.3353], ["O", 0.1821, 0.1653, 0.352], ["B", 0.5307, 0.1262, 0.7868], ["O", 0.4824, 0.0277, 0.5177], ["O", 0.2535, 0.9741, 0.7117], ["Ti", 0.6117, 0.1886, 0.4789], ["O", 0.9128, 0.1435, 0.3647], ["O", 0.8533, 0.2938, 0.7545], ["O", 0.7313, 0.6249, 0.686], ["O", 0.0662, 0.1884, 0.7239], ["O", 0.9456, 0.9615, 0.3079], ["Ti", 0.0843, 0.18, 0.4129], ["N", 0.4791, 0.1927, 0.8219], ["Ti", 0.7809, 0.6356, 0.3334], ["O", 0.0736, 0.931, 0.2177], ["O", 0.5011, 0.1763, 0.34], ["Ti", 0.0796, 0.9237, 0.345], ["Ti", 0.8428, 0.8504, 0.444], ["Ti", 0.5564, 0.7194, 0.5305], ["O", 0.4485, 0.4689, 0.7456], ["O", 0.0195, 0.9263, 0.7731], ["O", 0.772, 0.3738, 0.6697], ["Ti", 0.495, 0.8672, 0.7545], ["Ti", 0.327, 0.1437, 0.4826], ["Ti", 0.4261, 0.1223, 0.2775], ["O", 0.1661, 0.319, 0.6318], ["O", 0.8272, 0.6751, 0.209], ["O", 0.7345, 0.4765, 0.5665], ["B", 0.1244, 0.3279, 0.5809], ["O", 0.5046, 0.541, 0.5087], ["Ti", 0.9964, 0.1313, 0.6486], ["Ti", 0.8003, 0.5169, 0.7166], ["O", 0.4547, 0.1816, 0.6295], ["Ti", 0.1309, 0.7545, 0.6134], ["O", 0.7012, 0.824, 0.6748], ["O", 0.5963, 0.2728, 0.2446], ["Ti", 0.557, 0.4511, 0.5559], ["O", 0.4171, 0.743, 0.4996], ["O", 0.4462, 0.1448, 0.4311], ["O", 0.6581, 0.9335, 0.3057], ["O", 0.2432, 0.9936, 0.8496], ["O", 0.0046, 0.2006, 0.5699], ["O", 0.5168, 0.8146, 0.5887], ["Ti", 0.0254, 0.3098, 0.7722], ["Ti", 0.2765, 0.8271, 0.3524], ["Ti", 0.7827, 0.0917, 0.4161], ["O", 0.9348, 0.4543, 0.5473], ["O", 0.4273, 0.6065, 0.6731], ["Ti", 0.8049, 0.7681, 0.6267], ["Ti", 0.0498, 0.9122, 0.8443], ["B", 0.4135, 0.2735, 0.6444], ["O", 0.9285, 0.0858, 0.4636], ["O", 0.247, 0.9523, 0.309], ["O", 0.2248, 0.2183, 0.4613], ["Ti", 0.1415, 0.058, 0.7297], ["O", 0.827, 0.1251, 0.6698], ["O", 0.4453, 0.3926, 0.6166], ["B", 0.5049, 0.102, 0.3865], ["Ti", 0.7309, 0.2134, 0.7019], ["O", 0.3058, 0.7604, 0.757], ["Ti", 0.6652, 0.9496, 0.637], ["O", 0.6941, 0.9058, 0.4103], ["O", 0.9645, 0.7537, 0.6164], ["O", 0.479, 0.2719, 0.5225], ["O", 0.3403, 0.2552, 0.6914], ["O", 0.1059, 0.2887, 0.8376], ["O", 0.6705, 0.4473, 0.7678], ["O", 0.8455, 0.0835, 0.797], ["O", 0.2021, 0.9639, 0.4999], ["O", 0.4942, 0.9937, 0.2656], ["Ti", 0.4063, 0.0294, 0.6733], ["N", 0.5431, 0.1778, 0.7321], ["Ti", 0.0728, 0.4941, 0.3857], ["O", 0.731, 0.8609, 0.5069], ["O", 0.9754, 0.619, 0.7402], ["Ti", 0.1068, 0.5393, 0.5182], ["O", 0.4404, 0.9526, 0.3811], ["O", 0.1135, 0.3658, 0.4109], ["H", 0.8425, 0.5961, 0.2156], ["H", 0.6128, 0.2668, 0.2074], ["H", 0.1424, 0.0301, 0.2217], ["H", 0.9856, 0.5123, 0.2448], ["H", 0.7592, 0.079, 0.809], ["H", 0.863, 0.0237, 0.8207], ["H", 0.1417, 0.5208, 0.831], ["H", 0.944, 0.674, 0.8939]]}, "definitions": "The barrier for holes is the channel's valence edge less the insulator's, and that for electrons is the insulator's conduction edge less the channel's. By our own rule, the glass's valence edge passes over one filled level for every 20 anions, which in oxides usually puts it 0.2 to 0.7 eV under the highest, and with nitrogen can put it further. Its conduction edge passes over up to as many empty levels that are spread over fewer than ten atoms.", "run_times": ["r²SCAN and HSE06 on the channel in our DFT code, 2 runs (3 to 12 atoms): 22 to 28 s each on 16 vCPUs (AMD EPYC, Intel Xeon).", "melt, quench and vibrations of the glass with PET-MAD, 6 runs (112 atoms): 1,031 to 2,638 s each on 4 vCPUs (AMD EPYC, Intel Xeon).", "r²SCAN relaxation of the glass in our DFT code, 6 runs (112 atoms): 287 to 1,018 s each on 16 vCPUs (AMD EPYC, Intel Xeon).", "levels of the glass in our DFT code, once with HSE06 and twice with dielectric-dependent PBE0, 6 runs (112 atoms): 287 to 1,979 s each on 16 vCPUs (AMD EPYC, Intel Xeon).", "melt and quench of the film with PET-MAD, 16 runs (138 atoms): 1,077 to 2,976 s each on 4 vCPUs (AMD EPYC, Intel Xeon).", "relaxation of the sheet on the film with PET-MAD and D3, 16 runs (174 atoms): 330 to 951 s each on 4 vCPUs (AMD EPYC, Intel Xeon).", "r²SCAN+rVV10 relaxation of the stack in our DFT code, 16 runs (174 atoms): 72 to 234 s each on 16 vCPUs (AMD EPYC, Intel Xeon)."]}